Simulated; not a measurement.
{"formula": "Tl2PaF7", "space_group": "C2/c", "property": "electric field gradients and quadrupole couplings", "method": {"name": "r²SCAN", "program": "dft", "known_error": "In our tests on 74 crystals, 83 quadrupole couplings of various elements lay typically 10% from the measured ones, and within 25% four times in five, though small ones can be far off."}, "notes": ["The gradients are for atoms at rest. Vzz is the tensor's principal value of largest size. A site's number counts its element's sites in the structure's order. The gradients are calculated with harder PAW data than usual, which can change the gradients at elements other than Pa by about a tenth.", "Spin–orbit coupling is left out, which can move the gradients at and beside Tl and Pa. In our tests it moved some heavy elements' by next to nothing, and Bi's in Bi₂Se₃ by over half.", "The remaining notes are on the crystal's structure and ground state.", "Few compounds of Pa have been made, so a missing competing phase is likelier than usual.", "Where empty 5f levels set the gap, that in r²SCAN can be far narrower than a hybrid functional's, and we haven't tested it against measurement.", "With spin–orbit coupling a gap in r²SCAN is usually too narrow, so it needn't be nearer the real one than the gap without."], "caution": "Some of these results are doubtful; see the notes after them.", "structure": {"cell": {"a": 14.181, "b": 6.98, "c": 8.171, "beta": 124.7}, "sites": [["Tl", "8f", 0.1706, 0.0077, 0.1021], ["Pa", "4e", 0, 0.4751, 0.25], ["F", "4e", 0, 0.1565, 0.25], ["F", "8f", 0.0718, 0.3717, 0.0777], ["F", "8f", 0.1098, 0.2856, 0.7915], ["F", "8f", 0.1711, 0.3819, 0.4861]], "relaxed_in": "r²SCAN", "starting_structure": "a calculated one from the Alexandria database"}, "values": {"sites": {"Tl": {"Vzz_1e21_V_per_m2": -4.06, "asymmetry": 0.73}, "Pa": {"Vzz_1e21_V_per_m2": 45.9, "asymmetry": 0.39, "Vzz_axis": "at 64° to its shortest bond (to F)"}, "F1": {"Vzz_1e21_V_per_m2": 3.91, "asymmetry": 0.59}, "F2": {"Vzz_1e21_V_per_m2": 4.3, "asymmetry": 0.75}, "F3": {"Vzz_1e21_V_per_m2": 3.69, "asymmetry": 0.43}, "F4": {"Vzz_1e21_V_per_m2": 3.54, "asymmetry": 0.87}}}, "ground_state": {"method": "r²SCAN", "program": "dft", "energy_above_hull_meV_per_atom": 0, "magnetic_order": "none"}, "notes_on_the_results": {"notes": ["Where the asymmetry is near 1, Vzz's sign and axis say little."]}, "run_times": {"this_property": ["r²SCAN single point with electric field gradients (20 atoms, 135 k-points, 800 eV cutoff): 35 s on 16 vCPUs (Intel Xeon)."]}}